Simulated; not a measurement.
{"formula": "C15H13ClN2O2S", "space_group": "P-1", "property": "point defect", "of": {"defect": "O vacancy", "site": ["O", "2i", 0.3418, 0.9443, 0.3256]}, "method": {"name": "DD-RSH-CAM supercell at one k-point, with the atoms held where r²SCAN+rVV10 left them after a search in PBEsol, and corrected for its size", "program": "VASP 6.6.1, with our DFT code for the band gap and the permittivities, and pydefect 0.10.1 for the correction", "known_error": "Seven anion vacancies' levels were 0.2 eV from measured ones on average."}, "notes": ["Charges from +2 to −2 were calculated, in a supercell of 136 atoms whose images lie 11.3 Å apart. There, at one mean-value k-point, away from Γ, VASP relaxed 14 defect structures with PBEsol, and then, with r²SCAN+rVV10, the best at each charge that the defect held. A relaxation stops, often at its first step in the second functional, once it is predicted to gain under 4 meV more in the first or 8 meV in the second, and that gain is counted. One that runs out of steps may have up to 50 meV left. The size correction (after Kumagai and Oba) uses a static permittivity of 2.9 to 4.2 by axis. Of two sites it is on the one that is lowest at a charge of 0, by 2.73 eV in PBEsol. Its other charges were started only there, and on another site its levels may differ.", "Only the nearest neighbours are listed, so longer bonds may be left out.", "In our tests on nine oxides of Zn, Cd or main-group metals, DD-RSH-CAM's gap was always wider than the measured one, by 0.7 eV on average. So this gap may be too wide, and levels may lie nearer one edge or both than is given.", "The remaining notes are on the crystal's structure and ground state.", "In a crystal of molecules, the gap in r²SCAN+rVV10 was typically 35 to 45% narrower than by G₀W₀ in our tests."], "values": {"host_band_gap_eV": 4.51, "stable_charges": [0], "transition_levels": []}, "structure": {"cell": {"a": 6.081, "b": 9.97, "c": 11.435, "alpha": 93.91, "beta": 93.88, "gamma": 93.91}, "sites": [["C", "2i", 0.0003, 0.3663, 0.3024], ["C", "2i", 0.001, 0.6531, 0.095], ["C", "2i", 0.0222, 0.7863, 0.2815], ["C", "2i", 0.0585, 0.8861, 0.8179], ["C", "2i", 0.0874, 0.3122, 0.7986], ["C", "2i", 0.1236, 0.2, 0.1644], ["C", "2i", 0.1565, 0.3284, 0.2242], ["C", "2i", 0.1807, 0.7197, 0.6788], ["C", "2i", 0.2041, 0.7128, 0.0706], ["C", "2i", 0.2104, 0.8461, 0.7394], ["C", "2i", 0.2246, 0.8461, 0.2544], ["C", "2i", 0.2447, 0.9888, 0.4296], ["C", "2i", 0.318, 0.8081, 0.1502], ["C", "2i", 0.3467, 0.4242, 0.205], ["C", "2i", 0.3877, 0.405, 0.6821], ["H", "2i", 0.0198, 0.4657, 0.3484], ["H", "2i", 0.0503, 0.1862, 0.6378], ["H", "2i", 0.0921, 0.419, 0.9679], ["H", "2i", 0.0786, 0.9844, 0.8653], ["H", "2i", 0.0845, 0.0281, 0.4081], ["H", "2i", 0.2246, 0.9068, 0.4879], ["H", "2i", 0.2762, 0.6839, -0.0108], ["H", "2i", 0.2967, 0.6883, 0.6161], ["H", "2i", 0.3515, 0.9145, 0.7258], ["H", "2i", 0.3561, 0.0698, 0.4729], ["H", "2i", 0.3705, 0.4806, 0.3828], ["H", "2i", 0.3649, 0.4378, 0.8533], ["H", "2i", 0.4776, 0.8549, 0.1334], ["O", "2i", 0.3418, 0.9443, 0.3256], ["O", "2i", 0.4256, 0.4325, 0.1096], ["N", "2i", 0.2894, 0.3823, 0.7807], ["N", "2i", 0.4265, 0.5045, 0.304], ["S", "2i", 0.3069, 0.341, 0.5452], ["Cl", "2i", 0.3107, 0.1398, 0.0699]], "relaxed_in": "r²SCAN+rVV10", "starting_structure": "a measured one from the Crystallography Open Database"}, "ground_state": {"method": "r²SCAN+rVV10", "program": "our DFT code", "energy_above_hull_meV_per_atom": 250, "magnetic_order": "none"}, "notes_on_the_results": {"notes": ["VASP then ran DD-RSH-CAM on one of the defect's structures and on the perfect cell, with the atoms held. Those are the states that were stable in r²SCAN or might become so, and the hybrid hasn't tested any other charge. The valence-band top is the perfect cell's highest level, moved by r²SCAN's step from its k-point to the true top, and the gap of 4.5 eV is DD-RSH-CAM's by our DFT code. DD-RSH-CAM's share of exact exchange falls from 100% at short range to 32% at long range, which is the inverse of the crystal's electronic permittivity, and is half way between at 0.4 Å.", "The defect is neutral at every Fermi level, with no level found in the gap. No positive state was found to be stable in the gap. No negative state was found to be stable in the gap.", "Counting from the valence-band top, the study from r²SCAN+rVV10's energies, in HSE06's gap of 3.1 eV, has no level in the gap.", "At a charge of 0, one H atom nearby moves 1.4 Å towards the site, and then has 1 C at 1.09 Å, and two C have formed a bond of 1.50 Å."]}, "run_times": {"this_property": ["Our DFT code, r²SCAN DFPT permittivity and Born charges with their ground state (68 atoms, 24 k-points, further k-points of its own for the field's response): 31 s on 16 vCPUs (AMD EPYC).", "Our DFT code, RPA@r²SCAN dielectric matrix at one q-point with its ground state (68 atoms, 2 k-points, 2,871 empty bands, 100 eV screening cutoff): 3.7 min on 16 vCPUs (AMD EPYC).", "Our DFT code, DD-RSH-CAM single point (68 atoms, 16 k-points): 5.0 min on 32 vCPUs (Intel Xeon).", "Our DFT code, DD-RSH-CAM's screened stand-in single point with band energies (68 atoms, 16 k-points, bands at 1 k-point): 12 min on 32 vCPUs (Intel Xeon).", "Our DFT code, r²SCAN single point, 2 runs (68 atoms): 10 s (16 k-points) and 32 s (60 k-points) on 16 vCPUs (Intel Xeon).", "Our DFT code, r²SCAN single point with band energies, 3 runs (68 atoms): from 11 s (32 k-points, bands at 4 k-points) to 22 s (16 k-points, bands at 86 k-points) on 16 vCPUs (AMD EPYC), summing to 47 s.", "Our DFT code, HSE06 single point with band energies (68 atoms, 16 k-points, bands at 1 k-point): 6.8 min on 32 vCPUs (Intel Xeon).", "Our DFT code, r²SCAN DFPT Γ-point phonons, permittivity and Born charges with their ground state (68 atoms, 24 k-points, further k-points of its own for the field's response): 5.5 min on 16 vCPUs (Intel Xeon).", "pydefect, finite-size charge corrections, 10 runs: 2 to 3 s each on 4 vCPUs, summing to 23 s.", "Its runs, timed or not, include those on the perfect crystal, and the semilocal search for the defect's structures."]}}